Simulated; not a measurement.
{"formula": "La2Rh3Ga2", "space_group": "Cmcm", "property": "orbital make-up of the electronic states", "method": {"name": "r²SCAN, with Löwdin's projections of the states", "program": "our DFT code", "known_error": "In our tests on 61 crystals, our DFT code and VASP agreed within 0.05 eV on a centre and 1 point on a share nine times in ten, but another choice of orbitals often changes a share by 10 to 60% of itself, and typically moves a centre by 0.1 eV, or by 0.3 for an early metal's d and 0.7 for a metal's p."}, "notes": ["Our DFT code projects the states on free atoms' orbitals, made orthogonal by Löwdin's method, and our own script averages over energy, so counts and shares are approximate.", "A shell's centre is the mean energy of the middle 80% of its filled states, over all its element's atoms, and its marks are the means around their 10% and 90% points. Its count includes its share of the bonds, so a formally empty shell has one too.", "Energies are from the Fermi level, and states are counted down to −12 eV, or −17 for La 5d, Ga 4s and Ga 4p. A shell may have gaps between its marks, so its centre is a mean and needn't be a level. Weight in a distant band can pull a mark far out, and the centre too.", "Densities of states are of both spins, and are converged to about 5%, except beside narrow peaks and in dips. Those at the Fermi level are averaged over about 0.1 eV, so beside a steep edge they take in its tail.", "The rest of the states lies in shells that aren't named, such as most elements' outer s, or in no orbital, as between the atoms. Most metals' empty p shells aren't projected on, so their neighbours' counts and shares take in part of that weight.", "The d shell of La is wide enough to take in part of the neighbours' states, so its weight in the filled states and at the Fermi level can be too high.", "The f shell of La is empty in the free atom, so its count is mixed in from other states, and its weight in the filled states and at the Fermi level depends much on the projection."], "structure": {"cell": {"a": 4.252, "b": 18.218, "c": 7.294}, "sites": [["La", "4c", 0, 0.0677, 0.25], ["La", "4c", 0, 0.8518, 0.25], ["Rh", "4c", 0, 0.2251, 0.25], ["Rh", "8f", 0, 0.4361, 0.0678], ["Ga", "8f", 0, 0.3057, 0.5573]], "relaxed_in": "r²SCAN", "starting_structure": "a calculated one from the Alexandria database"}, "values": {"filled_shells": {"La 5d": {"electrons_per_atom": 2.0, "centre_eV": -2.59, "lower_mark_eV": -5.6, "upper_mark_eV": -0.7}, "La 4f": {"electrons_per_atom": 0.2, "centre_eV": -1.76, "lower_mark_eV": -3.5, "upper_mark_eV": -0.4}, "Rh 4d": {"electrons_per_atom": 8.4, "centre_eV": -2.34, "lower_mark_eV": -3.7, "upper_mark_eV": -1.0}, "Ga 4s": {"electrons_per_atom": 1.1, "centre_eV": -6.7, "lower_mark_eV": -8.4, "upper_mark_eV": -2.7}, "Ga 4p": {"electrons_per_atom": 2.0, "centre_eV": -2.99, "lower_mark_eV": -7.6, "upper_mark_eV": -0.6}}, "states_at_the_fermi_level_per_eV_per_atom": 0.47, "mean_states_per_eV_per_atom_in_ranges_from_the_fermi_level": {"−1.5 to 0 eV": 0.84, "−0.3 to 0 eV": 0.59, "0 to 0.3 eV": 0.42, "0 to 1.5 eV": 0.58}, "shares_at_the_fermi_level_percent": {"Rh 4d": 42, "Ga 4p": 22, "La 5d": 19, "La 4f": 4, "Ga 4s": 3, "the rest": 11}, "states_at_the_fermi_level_per_eV_per_atom_of_its_element": {"La 5d": 0.31, "La 4f": 0.065, "Rh 4d": 0.46, "Ga 4s": 0.045, "Ga 4p": 0.36}}, "ground_state": {"method": "r²SCAN", "program": "our DFT code", "energy_above_hull_meV_per_atom": 84, "magnetic_order": "none"}, "notes_on_the_results": {"notes": ["Within 1.5 eV of the Fermi level the density of states, per eV and atom and averaged over about 0.1 eV, is highest (1.53) at −1.15 eV. Within 1.5 eV of the Fermi level it is lowest (0.40) at −0.45 eV."]}, "run_times": {"this_property": ["Our DFT code, r²SCAN single point with density of states (14 atoms, 405 k-points, 2,304-point k-mesh for the density of states): 3.3 min on 16 vCPUs (Intel Xeon)."]}}